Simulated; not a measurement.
{"material": "amorphous Si₈₆Ca₈B₆ oxynitride with 35% N", "family": "silicate glasses and oxynitrides", "design": {"base": "Si", "second": "B", "second_percent": 6, "third": "Ca", "third_percent": 8, "fourth": null, "fourth_percent": 0, "nitrogen": 35}, "nominal_atomic_percent": {"B": 2.3, "Ca": 3.07, "N": 21.58, "O": 40.08, "Si": 32.97}, "method": "One cell of this glass, which learned potentials quenched from the melt and DFT then relaxed. One cell's values scatter about the glass's. Springs kept the hot anions from pairing. So fast a quench leaves more disorder than a real glass has, and the composition may really crystallise or unmix. VASP then calculated the cells in r²SCAN+rVV10 at one k-point, without spin. A learned potential proposes how the ions follow a strain or a field, and directions in which it slides are pinned. That can leave one cell's modulus a fifth too high. The moduli are Voigt's averages, an upper bound. Neighbours are counted within 1.32 times the cation's usual distance to its three nearest anions, and their means are over the cations. The mean bond length averages each kind of bond's median. The formation energy is from the elements' crystals and molecules, with no correction. The electrons' responses are plain r²SCAN's. The spectrum is of independent electrons on a finer mesh, with the empty bands raised by HSE06's shift. Tauc's line is fitted where α is 30,000 to 200,000 per cm, and no gap is given where it ends well below the cells' lowest transitions. The index is at 633 nm, from ε∞ in a finite field, with that spectrum's dispersion.", "check_against_measurements": {"summary": "Against measurements on dense films and bulk glasses of oxides and oxynitrides, this method's mean error, and its root-mean-square error in a change, were: density 1% low and 5% (45 cases); Young's modulus 18% low and 21% (29 cases); index 1% high and 3% (34 cases); dielectric constant κ 3% low and 37% (76 cases); Tauc gap 13% low and 23% (31 cases, and 1 with no value). Over amorphous materials of all sorts, they were 1% high and 2% for 50 bond lengths, and 1% high and 13% for 53 coordination numbers. No formation energy or thermal conductivity was compared.", "properties": {"density": {"bar": "met", "least_change_taken_as_resolved": "12%"}, "Young's modulus": {"bar": "missed, with an error in a change of 21% (23% among films), against a bar of 11% and 64% for predicting no change", "least_change_taken_as_resolved": "26%"}, "refractive index": {"bar": "missed, with an error in a change of 4.1% among films, against a bar of 3.5% and 19% for predicting no change", "least_change_taken_as_resolved": "7%"}, "dielectric constant κ": {"bar": "missed, with an error in a change of 37% (45% among films), against a bar of 15% and 90% for predicting no change", "least_change_taken_as_resolved": "45%"}, "Tauc gap": {"bar": "missed, with an error in a change of 23%, against a bar of 9% and 39% for predicting no change", "least_change_taken_as_resolved": "26%"}, "mean bond length": {"bar": "missed, with an error in a change of 2.7% among films, against a bar of 2% and 22% for predicting no change", "least_change_taken_as_resolved": "4%"}, "mean coordination number": {"bar": "missed, with an error in a change of 13% (15% among films), against a bar of 10% and 69% for predicting no change", "least_change_taken_as_resolved": "17%"}}}, "atoms_in_the_cell": {"B": 2, "Ca": 3, "N": 22, "O": 41, "Si": 34}, "density_g_per_cm3": 2.499, "youngs_modulus_gpa": 95.383, "mean_coordination": 4.128, "mean_bond_length_angstrom": 1.781, "formation_energy_ev_per_atom": -2.229, "static_dielectric_constant": 5.499, "refractive_index": 1.652, "tauc_gap_ev": 5.324, "bulk_modulus_gpa": 66.491, "shear_modulus_gpa": 37.823, "electronic_dielectric_constant": 2.682, "hse06_gap_between_levels_at_gamma_ev": 5.201, "failures": [], "structure_from_the_learned_potential": {"cubic_cell_side_angstrom": 11.136, "positions_angstrom": {"B": [[10.824, 1.998, 2.042], [10.856, 0.933, 9.469]], "Ca": [[3.628, 8.545, 0.44], [9.365, 6.582, 6.637], [8.019, 0.076, 1.427]], "N": [[0.943, 11.069, 6.58], [0.841, 8.66, 8.352], [8.458, 10.333, 7.682], [3.127, 2.825, 4.845], [7.543, 5.598, 5.427], [2.32, 4.047, 2.321], [9.843, 1.286, 2.859], [7.392, 2.194, 2.045], [1.678, 9.01, 5.442], [3.989, 1.926, 7.003], [0.657, 5.665, 8.6], [2.33, 6.788, 1.356], [7.069, 4.912, 2.451], [8.369, 7.59, 0.924], [2.7, 4.776, 6.886], [9.024, 3.795, 3.972], [10.596, 1.95, 5.47], [9.728, 9.368, 10.179], [10.704, 4.691, 6.222], [9.762, 4.219, 9.906], [1.332, 2.805, 7.275], [10.104, 3.148, 1.465]], "O": [[5.746, 6.798, 0.806], [10.331, 1.561, 10.559], [7.39, 5.26, 10.646], [9.409, 6.804, 9.401], [5.034, 0.514, 1.731], [1.129, 8.624, 10.971], [3.115, 6.972, 8.272], [7.458, 8.631, 9.707], [9.119, 6.507, 3.399], [3.222, 0.089, 4.783], [10.935, 7.897, 1.993], [3.889, 5.376, 3.54], [5.632, 1.178, 5.351], [7.789, 4.993, 8.048], [7.752, 8.848, 5.431], [11.105, 6.243, 0.067], [6.714, 7.787, 3.095], [0.992, 1.734, 1.864], [4.962, 2.975, 3.118], [8.845, 9.145, 3.001], [7.688, 0.163, 10.127], [10.491, 1.391, 8.244], [1.022, 3.442, 11.006], [6.385, 1.107, 8.029], [7.506, 2.798, 9.637], [1.117, 6.883, 6.483], [3.608, 7.075, 5.719], [5.519, 3.999, 0.795], [6.253, 9.424, 1.106], [1.661, 6.537, 3.919], [3.599, 10.612, 10.894], [5.408, 1.436, 10.482], [0.576, 11.013, 9.639], [6.401, 3.346, 6.631], [3.217, 2.074, 0.581], [10.219, 8.856, 6.302], [5.334, 5.664, 7.2], [0.625, 11.065, 3.962], [6.512, 10.333, 3.457], [4.064, 9.214, 2.55], [9.199, 10.905, 5.038]], "Si": [[0.593, 9.371, 6.777], [9.389, 7.711, 2.341], [8.852, 9.83, 6.216], [10.588, 5.698, 9.785], [0.864, 7.342, 0.879], [10.119, 3.542, 5.22], [4.008, 1.401, 5.288], [5.266, 10.175, 2.342], [2.088, 7.381, 5.22], [0.941, 4.524, 7.242], [8.857, 2.737, 2.591], [1.49, 7.089, 8.089], [8.312, 10.015, 9.246], [1.743, 10.646, 5.054], [1.942, 2.884, 1.126], [6.474, 5.308, 0.847], [3.793, 6.088, 7.007], [0.277, 9.433, 9.817], [2.514, 5.798, 2.673], [10.54, 3.135, 10.978], [6.741, 7.908, 1.453], [8.051, 5.291, 3.85], [0.31, 1.491, 6.931], [7.426, 9.046, 3.869], [10.351, 0.656, 4.34], [6.739, 4.929, 6.718], [4.218, 0.813, 0.293], [6.209, 3.347, 2.171], [5.697, 1.922, 6.841], [2.87, 3.122, 6.564], [3.584, 3.753, 3.486], [8.065, 4.298, 9.521], [8.766, 7.944, 10.412], [6.712, 1.391, 9.578]]}}, "structure_relaxed_by_dft": {"cubic_cell_side_angstrom": 11.105, "positions_angstrom": {"B": [[10.807, 1.989, 2.035], [10.788, 0.94, 9.448]], "Ca": [[3.611, 8.517, 0.365], [9.361, 6.574, 6.643], [8.019, 0.053, 1.429]], "N": [[0.953, 11.04, 6.553], [0.816, 8.641, 8.337], [8.468, 10.299, 7.681], [3.123, 2.826, 4.845], [7.536, 5.611, 5.431], [2.315, 4.03, 2.293], [9.82, 1.281, 2.853], [7.376, 2.164, 2.04], [1.683, 8.976, 5.424], [4.008, 1.906, 6.985], [0.671, 5.654, 8.604], [2.337, 6.781, 1.352], [7.033, 4.881, 2.455], [8.335, 7.548, 0.938], [2.718, 4.761, 6.908], [8.99, 3.786, 3.979], [10.589, 1.947, 5.451], [9.69, 9.333, 10.184], [10.672, 4.67, 6.239], [9.734, 4.213, 9.881], [1.343, 2.798, 7.273], [10.086, 3.159, 1.481]], "O": [[5.709, 6.769, 0.803], [10.246, 1.554, 10.543], [7.36, 5.258, 10.621], [9.384, 6.784, 9.365], [5.023, 0.52, 1.66], [1.134, 8.606, 10.945], [3.114, 6.981, 8.259], [7.421, 8.583, 9.679], [9.096, 6.491, 3.403], [3.229, 0.091, 4.753], [10.9, 7.919, 2.006], [3.897, 5.349, 3.514], [5.645, 1.176, 5.313], [7.777, 4.976, 8.034], [7.701, 8.838, 5.428], [11.049, 6.248, 0.101], [6.669, 7.757, 3.095], [1.002, 1.713, 1.83], [4.93, 2.925, 3.097], [8.787, 9.135, 2.996], [7.656, 0.15, 10.114], [10.439, 1.407, 8.217], [1.014, 3.422, 10.942], [6.448, 1.105, 7.969], [7.491, 2.791, 9.642], [1.12, 6.854, 6.472], [3.611, 7.05, 5.701], [5.497, 3.964, 0.783], [6.231, 9.394, 1.092], [1.655, 6.481, 3.914], [3.57, 10.578, 10.799], [5.364, 1.435, 10.369], [0.548, 10.995, 9.615], [6.379, 3.355, 6.588], [3.214, 2.077, 0.535], [10.19, 8.818, 6.257], [5.336, 5.672, 7.215], [0.629, 11.021, 3.937], [6.445, 10.31, 3.443], [4.009, 9.203, 2.488], [9.173, 10.879, 5.03]], "Si": [[0.592, 9.343, 6.755], [9.355, 7.699, 2.349], [8.825, 9.801, 6.203], [10.566, 5.688, 9.78], [0.864, 7.341, 0.903], [10.085, 3.533, 5.227], [4.017, 1.403, 5.261], [5.225, 10.157, 2.299], [2.087, 7.348, 5.2], [0.955, 4.514, 7.246], [8.833, 2.73, 2.593], [1.485, 7.081, 8.08], [8.284, 9.967, 9.235], [1.753, 10.606, 5.028], [1.942, 2.874, 1.093], [6.44, 5.282, 0.855], [3.795, 6.088, 7.007], [0.266, 9.416, 9.804], [2.515, 5.771, 2.652], [10.499, 3.128, 10.955], [6.707, 7.876, 1.452], [8.017, 5.28, 3.851], [0.316, 1.492, 6.921], [7.363, 9.027, 3.869], [10.33, 0.652, 4.329], [6.727, 4.931, 6.712], [4.195, 0.811, 0.228], [6.185, 3.305, 2.159], [5.71, 1.913, 6.808], [2.885, 3.109, 6.573], [3.568, 3.729, 3.468], [8.047, 4.29, 9.507], [8.732, 7.903, 10.398], [6.71, 1.382, 9.533]]}}, "run_times": ["melt and quench on the learned potential PET-MAD-S 1.6, 6 runs (99 to 102 atoms): 3,271 to 5,141 s each on 4 vCPUs (AMD EPYC, Intel Xeon).", "r²SCAN+rVV10 relaxation in VASP, 6 runs (99 to 102 atoms): 239 to 806 s each on 16 vCPUs (AMD EPYC, Intel Xeon).", "r²SCAN response to a field in VASP, 4 runs (99 to 102 atoms): 588 to 1,860 s each on 16 vCPUs (AMD EPYC, Intel Xeon).", "r²SCAN+rVV10 force constants in VASP, 4 runs (99 to 102 atoms): 359 to 675 s each on 16 vCPUs (AMD EPYC, Intel Xeon).", "r²SCAN+rVV10 elastic constants in VASP, 6 runs (99 to 102 atoms): 588 to 1,296 s each on 16 vCPUs (AMD EPYC, Intel Xeon).", "HSE06 levels in VASP, 4 runs (99 to 102 atoms): 110 to 130 s each on 16 vCPUs (AMD EPYC, Intel Xeon).", "r²SCAN optical spectrum in VASP, 4 runs (99 to 102 atoms): 362 to 762 s each on 16 vCPUs (AMD EPYC, Intel Xeon)."]}